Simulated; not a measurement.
{"formula": "FeCr2SeS3", "space_group": "Cm", "property": "a calculation that gave no result", "of": {"calculation": "an absorption spectrum", "settings": {"gap": "HSE06", "wavelength": 589, "thickness": 500}}, "method": {"name": "an absorption spectrum, for the crystal as relaxed in r²SCAN", "program": "dft"}, "notes": ["The remaining notes are on the crystal's structure and ground state.", "r²SCAN's large moments can open a gap in a chalcogenide or pnictide of Fe, Co or Ni that is really a metal, as FeSe is, though a real gap may also be over twice as wide.", "r²SCAN can choose the wrong magnetic order, or give one to a crystal that really has none."], "caution": "The crystal's structure or ground state is in some doubt; see the notes after the results.", "structure": {"cell": {"a": 13.219, "b": 3.511, "c": 6.106, "beta": 119.39}, "sites": [["Fe", "2a", 0, 0, 0], ["Cr", "2a", 0.2519, 0, 0.2832], ["Cr", "2a", 0.7305, 0, 0.7312], ["Se", "2a", 0.365, 0, 0.0497], ["S", "2a", 0.1245, 0, 0.4559], ["S", "2a", 0.6291, 0, 0.9757], ["S", "2a", 0.8585, 0, 0.5576]], "relaxed_in": "r²SCAN", "starting_structure": "a calculated one from the Alexandria database"}, "ground_state": {"method": "r²SCAN", "program": "dft", "energy_above_hull_meV_per_atom": 33, "magnetic_order": "ferrimagnetic", "kind_of_order_is_decided_in_this_method": false}, "notes_on_the_results": {"notes": ["The electrons settled in another state when the spectrum was calculated.", "The remaining notes are on the crystal's structure and ground state.", "Another structure of this formula, one from the Materials Project in space group Imm2, lies 31 meV per atom below the crystal.", "The magnetic order is undecided, since the lowest states are too close to rank with confidence.", "The gap depends on the order: in r²SCAN and on the same k-points, another state, with opposed spins and no net moment, has a gap of 0.50 eV."]}, "run_times": {"this_calculation": ["r²SCAN single point with independent-particle optics, stopped by an error (7 atoms, 768 k-points, 41 empty bands, spin-polarised): 1.8 min on 16 vCPUs (AMD EPYC).", "r²SCAN single point with independent-particle optics (7 atoms, 768 k-points, 1 k-point for the optics, 25 empty bands, spin-polarised): 2.4 min on 16 vCPUs (AMD EPYC).", "Together these used 68 vCPU-minutes."]}}